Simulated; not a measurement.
{"material": "amorphous SiO₂/largely crystalline HfO₂ with an oxide layer of 75% Ag and 25% Mg", "family": "dipole layers between amorphous silica and largely crystalline hafnia", "design": {"dopant": "Mg", "codopant": "Ag", "share": 75}, "added_cations_1e14_per_cm2": {"Ag": 5.44, "Mg": 1.81}, "method": "Learned potentials made this structure. NEP89 quenched the two films, and PET-MAD relaxed them, and then, with every mass set to 25 u, melted the middle of the stack at 5000 K, held it at 3200 K for 4.5 ps, cooled it to 1400 K in 9 ps and then to 100 K, and relaxed it. r²SCAN at 500 eV (PAW, Γ point, dipole correction) then relaxed it for up to 12 steps, towards 0.12 eV/Å. Atoms tagged 0 stayed where the potentials put them, and those tagged 2 moved as one body. The undoped stacks' and crystalline oxides' values were calculated beforehand in the DFT code, with the same PAW files. A threshold shift is the vacuum step of a blank, which is the same stack with a layer of HfO₂, less this stack's.", "check_against_measurements": "This method missed its check: for six elements, differences between mean shifts were 0.32 V off, where 0.25 was allowed and predicting no change gives 0.44. That supports a large change's direction, and not its size. The other quantities are unchecked. No measured shift was compared for Ag.", "limits": "There is no silicon channel, gate metal or fixed charge, and the layer was put at the interface by hand. The potentials have no explicit long-range electrostatics. PET-MAD's energies favour large dipoles more than r²SCAN's do, so it probably exaggerates differences between layers. The slab's free faces can set its gap. The melt's height is fixed by an assumed volume for each oxide, which the added thickness mostly repeats.", "note": "This is one small glass. Its step scatters from glass to glass by 0.6 to 1.2 V, depending on the layer, so only the mean of many is a prediction. A state's shares are as the DFT code divides it among the atoms, and another division would give other shares.", "zero_of_the_shifts": "The blank only adds HfO₂ to HfO₂, which should shift nothing, yet its vacuum step lies 0.26 ± 0.05 V from that of the stack with no layer, for an unknown cause. So the zero of these shifts is unsure by about that much, and those from the blank were mostly more negative than the measured ones.", "threshold_shift_of_all_cells_V": {"mean": -0.831, "standard_error": 0.078, "cells": 123, "mean_from_the_stack_with_no_layer": -0.569}, "r2SCAN": {"vacuum_step_hafnia_less_silica_eV": -0.335, "slab_gap_eV": 2.619, "highest_filled_state_shares": {"O": 0.85, "Si": 0.01, "Hf": 0.04, "Mg": 0.01, "Ag": 0.1}, "lowest_empty_state_shares": {"O": 0.45, "Si": 0.06, "Hf": 0.01, "Mg": 0.02, "Ag": 0.46}, "threshold_shift_V": -1.355, "largest_force_left_eV_per_angstrom": 0.083, "dopants": {"Ag": {"effective_coordination_number": 2.68, "oxygen_bond_angstrom": 2.244, "share_of_its_oxygens_on_Si": 0.65, "share_of_its_oxygens_on_Hf": 0.41}, "Mg": {"effective_coordination_number": 3.91, "oxygen_bond_angstrom": 1.964, "share_of_its_oxygens_on_Si": 0.75, "share_of_its_oxygens_on_Hf": 0.25}}, "Si_O_Si_bridges": 43, "oxygens_on_one_Si": 10, "O_O_bonds": 0}, "structure_from_the_learned_potentials": {"cell_angstrom": [10.5, 10.5, 28.0], "elements": "O O O O O O O O O Si O O Si Si O Si Si Si O O O O O O O Si O O O O O Si O O O O O O O O O O Si Si Si O Si O O O Si O O O Si Si O O Si Si Si O Si O Si Si O O Si O Si Si O Hf O O O O O O O Hf Hf O O O Hf Hf O Hf O O O Hf Hf O Hf O O O Hf O O O O O O Hf O O O O Hf O O Hf O Hf Hf O O O O Hf O Hf O O O O O Hf O Hf Hf O Hf Hf O Hf O Hf O O Mg O Mg O O Ag Ag O Ag Ag Ag O Ag", "tags": "1001000100101011101011011101100011011110001100100000001011101111101100002221211212211121211222111111121212112122211111221221121112222212212221221111111111111", "positions_angstrom": [[4.442, 2.955, 8.308], [7.977, 2.748, 6.7], [0.426, 9.484, 7.283], [4.249, 8.777, 10.486], [2.584, 2.646, 5.573], [4.185, 0.449, 6.034], [9.515, 9.741, 5.096], [1.569, 5.716, 9.677], [2.039, 4.202, 7.599], [7.746, 1.691, 7.896], [0.675, 10.298, 11.567], [6.371, 1.012, 7.439], [3.248, 1.916, 8.835], [0.568, 9.525, 5.656], [8.544, 1.835, 14.287], [5.05, 4.305, 9.066], [1.515, 5.941, 11.282], [9.56, 9.828, 8.07], [6.335, 10.372, 10.286], [1.297, 8.131, 5.159], [8.578, 6.286, 9.873], [4.024, 0.668, 9.505], [8.597, 4.931, 5.459], [9.191, 8.322, 11.715], [7.566, 2.045, 9.517], [1.666, 0.3, 12.815], [0.085, 3.268, 6.071], [7.786, 6.151, 12.256], [4.812, 4.016, 10.64], [8.351, 9.051, 7.315], [9.152, 0.88, 7.9], [5.559, 10.349, 6.692], [5.244, 8.735, 15.421], [10.454, 6.08, 11.695], [2.138, 6.81, 7.334], [2.264, 2.624, 9.862], [9.798, 9.386, 9.555], [6.71, 1.853, 12.229], [2.127, 4.68, 12.063], [9.245, 4.48, 8.043], [2.243, 1.184, 7.725], [7.773, 6.522, 7.41], [9.015, 6.741, 11.377], [4.99, 7.454, 14.507], [9.147, 3.828, 6.534], [1.614, 5.299, 5.276], [7.161, 2.386, 13.819], [8.038, 7.598, 5.073], [1.598, 0.23, 5.323], [6.657, 4.666, 8.67], [1.607, 3.85, 6.081], [4.051, 5.562, 8.593], [10.165, 6.702, 6.439], [6.602, 9.758, 5.552], [7.259, 1.097, 10.888], [1.216, 6.734, 5.999], [5.96, 2.102, 14.972], [3.754, 6.653, 15.19], [4.978, 9.875, 9.514], [2.69, 1.112, 6.156], [7.553, 5.571, 13.775], [2.363, 7.298, 11.613], [9.73, 9.744, 11.129], [4.678, 7.758, 12.881], [3.511, 8.413, 11.901], [8.066, 5.465, 8.59], [2.575, 1.622, 12.542], [8.676, 0.445, 11.326], [8.619, 6.443, 6.037], [5.19, 9.317, 7.924], [2.451, 5.576, 8.347], [8.099, 9.102, 5.703], [5.62, 3.927, 21.11], [4.151, 7.428, 22.497], [2.855, 2.181, 22.872], [7.143, 0.412, 17.181], [5.297, 9.177, 22.922], [9.669, 7.156, 17.307], [6.288, 6.437, 14.417], [8.15, 3.929, 20.92], [8.82, 6.022, 14.635], [6.737, 5.677, 21.4], [1.486, 2.18, 21.397], [4.325, 2.502, 18.385], [0.001, 8.83, 15.637], [9.53, 9.174, 18.903], [1.488, 9.179, 21.395], [0.389, 5.592, 17.771], [0.048, 2.177, 22.924], [3.208, 0.432, 18.65], [7.237, 7.728, 17.033], [2.856, 9.182, 22.869], [2.854, 5.684, 22.871], [4.15, 0.427, 22.5], [8.232, 3.938, 18.765], [1.831, 2.155, 19.261], [3.115, 4.006, 18.809], [6.988, 2.107, 19.174], [4.106, 5.711, 18.425], [7.14, 4.036, 13.646], [5.859, 9.308, 17.262], [2.9, 7.429, 20.912], [1.848, 9.234, 19.249], [5.295, 5.677, 22.922], [1.769, 3.948, 17.326], [8.105, 5.68, 22.876], [7.036, 5.709, 19.264], [5.961, 2.076, 17.161], [0.37, 3.93, 21.11], [6.978, 9.183, 19.214], [0.371, 7.43, 21.109], [0.049, 9.179, 22.922], [9.401, 7.429, 22.502], [9.801, 0.578, 17.125], [9.521, 5.604, 19.205], [8.716, 7.823, 15.529], [1.77, 0.462, 17.316], [0.511, 9.254, 17.535], [4.149, 3.927, 22.5], [8.151, 0.429, 20.918], [9.544, 2.169, 19.128], [8.107, 2.181, 22.877], [8.152, 7.428, 20.918], [0.446, 2.218, 17.71], [4.296, 8.914, 18.515], [6.738, 2.179, 21.402], [1.682, 7.381, 17.387], [4.593, 0.444, 17.136], [9.768, 3.909, 17.297], [2.9, 0.43, 20.914], [5.622, 0.429, 21.11], [9.403, 0.428, 22.501], [0.372, 0.429, 21.106], [1.486, 5.681, 21.396], [3.052, 7.377, 18.826], [5.297, 2.178, 22.927], [6.738, 9.179, 21.4], [8.41, 0.432, 18.788], [5.624, 7.428, 21.109], [9.4, 3.928, 22.504], [8.106, 9.182, 22.875], [8.261, 7.348, 18.829], [2.898, 3.929, 20.916], [0.048, 5.679, 22.925], [3.129, 3.142, 11.482], [2.842, 9.581, 12.779], [9.499, 0.254, 14.848], [1.709, 5.66, 19.337], [6.95, 3.802, 17.196], [0.162, 2.49, 9.275], [5.733, 5.677, 16.883], [8.121, 9.344, 14.627], [1.944, 8.068, 14.921], [2.898, 5.297, 13.9], [5.224, 5.767, 11.811], [0.829, 0.377, 14.136], [4.133, 1.685, 13.983]]}, "structure_after_r2SCAN": {"cell_angstrom": [10.5, 10.5, 28.0], "elements": "O O O O O O O O O Si O O Si Si O Si Si Si O O O O O O O Si O O O O O Si O O O O O O O O O O Si Si Si O Si O O O Si O O O Si Si O O Si Si Si O Si O Si Si O O Si O Si Si O Hf O O O O O O O Hf Hf O O O Hf Hf O Hf O O O Hf Hf O Hf O O O Hf O O O O O O Hf O O O O Hf O O Hf O Hf Hf O O O O Hf O Hf O O O O O Hf O Hf Hf O Hf Hf O Hf O Hf O O Mg O Mg O O Ag Ag O Ag Ag Ag O Ag", "tags": "1001000100101011101011011101100011011110001100100000001011101111101100002221211212211121211222111111121212112122211111221221121112222212212221221111111111111", "positions_angstrom": [[4.436, 2.958, 8.272], [7.977, 2.748, 6.7], [0.426, 9.484, 7.283], [4.28, 8.778, 10.468], [2.584, 2.646, 5.573], [4.185, 0.449, 6.034], [9.515, 9.741, 5.096], [1.592, 5.688, 9.686], [2.039, 4.202, 7.599], [7.746, 1.691, 7.896], [0.726, 10.227, 11.615], [6.371, 1.012, 7.439], [3.258, 1.915, 8.823], [0.568, 9.525, 5.656], [8.667, 1.746, 14.134], [5.047, 4.297, 9.042], [1.574, 5.902, 11.292], [9.56, 9.828, 8.07], [6.39, 10.338, 10.224], [1.297, 8.131, 5.159], [8.667, 6.326, 9.794], [4.063, 0.682, 9.487], [8.597, 4.931, 5.459], [9.191, 8.317, 11.674], [7.57, 2.057, 9.5], [1.778, 0.254, 12.811], [0.085, 3.268, 6.071], [7.854, 6.063, 12.102], [4.818, 3.97, 10.608], [8.351, 9.051, 7.315], [9.152, 0.88, 7.9], [5.559, 10.349, 6.692], [5.466, 8.599, 15.285], [10.522, 6.124, 11.678], [2.138, 6.81, 7.334], [2.264, 2.613, 9.846], [9.873, 9.382, 9.541], [6.743, 1.788, 12.162], [2.13, 4.618, 12.069], [9.245, 4.48, 8.043], [2.243, 1.184, 7.725], [7.773, 6.522, 7.41], [9.082, 6.742, 11.306], [5.195, 7.32, 14.397], [9.147, 3.828, 6.534], [1.614, 5.299, 5.276], [7.283, 2.311, 13.703], [8.038, 7.598, 5.073], [1.598, 0.23, 5.323], [6.657, 4.666, 8.67], [1.607, 3.85, 6.081], [4.051, 5.562, 8.593], [10.165, 6.702, 6.439], [6.602, 9.758, 5.552], [7.304, 1.06, 10.831], [1.216, 6.734, 5.999], [6.104, 2.038, 14.853], [4.03, 6.433, 15.076], [4.999, 9.875, 9.5], [2.69, 1.112, 6.156], [7.727, 5.465, 13.617], [2.478, 7.219, 11.6], [9.783, 9.726, 11.119], [4.806, 7.679, 12.798], [3.599, 8.356, 11.888], [8.066, 5.465, 8.59], [2.737, 1.515, 12.44], [8.746, 0.451, 11.24], [8.619, 6.443, 6.037], [5.19, 9.317, 7.924], [2.451, 5.576, 8.347], [8.099, 9.102, 5.703], [6.05, 3.761, 20.837], [4.58, 7.261, 22.224], [3.284, 2.014, 22.6], [7.542, 0.27, 16.935], [5.727, 9.011, 22.65], [10.042, 6.963, 17.014], [6.506, 6.343, 14.274], [8.579, 3.762, 20.647], [9.058, 5.875, 14.383], [7.166, 5.511, 21.128], [1.916, 2.014, 21.125], [4.743, 2.37, 18.207], [0.368, 8.659, 15.352], [9.94, 9.003, 18.607], [1.917, 9.013, 21.122], [0.796, 5.438, 17.493], [0.478, 2.011, 22.651], [3.589, 0.26, 18.416], [7.608, 7.574, 16.788], [3.285, 9.016, 22.597], [3.283, 5.517, 22.598], [4.58, 0.261, 22.227], [8.678, 3.773, 18.495], [2.235, 1.996, 18.973], [3.512, 3.861, 18.542], [7.416, 1.947, 18.93], [4.517, 5.555, 18.184], [7.272, 3.948, 13.494], [6.256, 9.165, 17.054], [3.33, 7.263, 20.64], [2.245, 9.073, 18.975], [5.725, 5.51, 22.65], [2.206, 3.788, 17.015], [8.534, 5.514, 22.604], [7.461, 5.541, 18.988], [6.342, 1.935, 17.002], [0.8, 3.764, 20.838], [7.398, 9.027, 18.953], [0.801, 7.263, 20.837], [0.478, 9.013, 22.65], [9.831, 7.262, 22.23], [10.187, 0.416, 16.863], [9.951, 5.443, 18.936], [9.066, 7.683, 15.284], [2.182, 0.285, 17.042], [0.92, 9.103, 17.25], [4.579, 3.76, 22.228], [8.58, 0.263, 20.645], [9.976, 2.006, 18.841], [8.536, 2.014, 22.605], [8.581, 7.262, 20.646], [0.869, 2.055, 17.414], [4.703, 8.75, 18.303], [7.167, 2.013, 21.13], [2.066, 7.232, 17.128], [4.996, 0.302, 16.963], [10.198, 3.75, 17.022], [3.33, 0.263, 20.641], [6.052, 0.263, 20.838], [9.832, 0.261, 22.228], [0.801, 0.263, 20.834], [1.915, 5.514, 21.124], [3.459, 7.216, 18.558], [5.726, 2.012, 22.654], [7.168, 9.012, 21.127], [8.825, 0.271, 18.526], [6.054, 7.262, 20.837], [9.83, 3.762, 22.231], [8.536, 9.015, 22.603], [8.67, 7.177, 18.559], [3.327, 3.763, 20.643], [0.477, 5.513, 22.652], [3.153, 3.106, 11.455], [2.905, 9.489, 12.796], [9.655, 0.225, 14.784], [2.116, 5.494, 19.056], [7.407, 3.621, 16.936], [0.151, 2.392, 9.339], [6.172, 5.488, 16.686], [8.394, 9.234, 14.493], [2.19, 7.698, 14.664], [3.046, 5.015, 13.925], [5.258, 5.659, 11.818], [0.976, 0.503, 14.127], [4.244, 1.684, 13.922]]}, "run_times": ["melt and quench of 2 cells with the learned potential PET-MAD, 64 runs (157 atoms): 2,581 to 6,597 s each on 4 vCPUs (AMD EPYC, Intel Xeon).", "r²SCAN relaxation, 125 runs (157 atoms): 120 to 1,118 s each on 16 vCPUs (AMD EPYC, Intel Xeon).", "HSE06 single point, 4 runs (157 atoms): 373 to 488 s each on 16 vCPUs (AMD EPYC)."]}